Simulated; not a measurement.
{"material": "amorphous Hf₆₆Y₃₄ oxynitride with 30% N", "family": "amorphous high-κ oxides", "design": {"base": "Hf", "second": "Y", "second_percent": 34, "third": null, "third_percent": 0, "fourth": null, "fourth_percent": 0, "nitrogen": 30}, "nominal_atomic_percent": {"Hf": 25.47, "N": 18.42, "O": 42.99, "Y": 13.12}, "method": "One cell of this glass, which learned potentials quenched from the melt and DFT then relaxed. One cell's values scatter about the glass's. Springs kept the hot anions from pairing. So fast a quench leaves more disorder than a real glass has, and the composition may really crystallise or unmix. VASP then calculated the cells in r²SCAN+rVV10 at one k-point, without spin. A cell counts as relaxed if no force is over 0.15 eV/Å. A learned potential proposes how the ions follow a strain or a field, and directions in which it slides are pinned. That can leave one cell's modulus a fifth too high. The moduli are Voigt's averages, an upper bound. Neighbours are counted within 1.32 times the cation's usual distance to its three nearest anions, and their means are over the cations. The mean bond length averages each kind of bond's median. The formation energy is from the elements' crystals and molecules, whose runs had their own cutoff and k-meshes, with no correction. The electrons' responses are plain r²SCAN's. The spectrum is of independent electrons on a finer mesh, with the empty bands raised by HSE06's shift. Tauc's line is fitted where α is 30,000 to 200,000 per cm, and no gap is given where it ends well below the cells' lowest transitions. The index is at 633 nm, from ε∞ in a finite field, with that spectrum's dispersion.", "check_against_measurements": {"summary": "Against measurements on dense films and bulk glasses of oxides and oxynitrides, this method's mean error, and its root-mean-square error in a change, were: density 1% low and 5% (45 cases); Young's modulus 18% low and 21% (29 cases); index 1% high and 3% (34 cases); dielectric constant κ 3% low and 37% (76 cases); Tauc gap 13% low and 23% (31 cases, and 1 with no value). Over amorphous materials of all sorts, they were 1% high and 2% for 50 bond lengths, and 1% high and 13% for 53 coordination numbers. No formation energy or thermal conductivity was compared.", "properties": {"density": {"bar": "met", "least_change_taken_as_resolved": "12%"}, "Young's modulus": {"bar": "missed, with an error in a change of 21% (23% among films), against a bar of 11% and 64% for predicting no change", "least_change_taken_as_resolved": "26%"}, "refractive index": {"bar": "missed, with an error in a change of 4.1% among films, against a bar of 3.5% and 19% for predicting no change", "least_change_taken_as_resolved": "7%"}, "dielectric constant κ": {"bar": "missed, with an error in a change of 37% (45% among films), against a bar of 15% and 90% for predicting no change", "least_change_taken_as_resolved": "57%"}, "Tauc gap": {"bar": "missed, with an error in a change of 23%, against a bar of 9% and 39% for predicting no change", "least_change_taken_as_resolved": "26%"}, "mean bond length": {"bar": "missed, with an error in a change of 2.7% among films, against a bar of 2% and 22% for predicting no change", "least_change_taken_as_resolved": "4%"}, "mean coordination number": {"bar": "missed, with an error in a change of 13% (15% among films), against a bar of 10% and 69% for predicting no change", "least_change_taken_as_resolved": "17%"}}}, "atoms_in_the_cell": {"Hf": 26, "N": 19, "O": 43, "Y": 13}, "density_g_per_cm3": 8.332, "youngs_modulus_gpa": 146.727, "mean_coordination": 6.0, "mean_bond_length_angstrom": 2.187, "formation_energy_ev_per_atom": -3.106, "static_dielectric_constant": 22.356, "refractive_index": 2.287, "tauc_gap_ev": 3.683, "bulk_modulus_gpa": 129.474, "shear_modulus_gpa": 55.955, "electronic_dielectric_constant": 4.972, "hse06_gap_between_levels_at_gamma_ev": 3.759, "failures": [], "structure_from_the_learned_potential": {"cubic_cell_side_angstrom": 11.048, "positions_angstrom": {"Hf": [[1.915, 1.484, 5.131], [3.225, 6.542, 9.006], [5.601, 3.633, 7.388], [3.294, 7.643, 4.788], [10.045, 4.475, 1.016], [8.624, 6.688, 9.513], [3.979, 10.394, 2.992], [8.768, 8.565, 0.918], [2.963, 4.247, 0.187], [6.969, 10.84, 1.935], [4.506, 2.3, 2.313], [3.531, 9.799, 7.794], [1.598, 4.833, 3.22], [10.45, 3.694, 4.948], [0.511, 0.06, 7.971], [0.909, 9.997, 2.241], [0.609, 7.298, 7.318], [6.59, 2.97, 10.853], [10.455, 7.234, 3.549], [5.123, 0.861, 5.601], [5.443, 5.323, 4.212], [2.558, 10.717, 10.914], [0.852, 9.745, 5.357], [8.862, 9.174, 7.238], [7.484, 5.898, 1.837], [9.624, 0.375, 4.34]], "N": [[6.321, 1.695, 1.355], [2.205, 10.945, 6.573], [5.907, 0.019, 3.778], [3.269, 5.603, 4.361], [3.61, 1.17, 4.13], [2.446, 9.072, 1.074], [0.64, 0.575, 3.668], [5.094, 10.029, 6.472], [0.603, 0.111, 0.597], [4.167, 11.027, 9.373], [7.899, 4.119, 1.004], [7.986, 10.288, 0.189], [10.674, 3.679, 2.825], [4.515, 8.465, 3.374], [9.47, 6.425, 1.869], [1.402, 3.472, 4.943], [3.949, 2.677, 6.686], [10.915, 9.245, 7.103], [10.221, 5.706, 4.859]], "O": [[4.626, 8.129, 9.161], [7.341, 7.219, 0.139], [10.529, 2.754, 0.009], [9.651, 6.999, 7.734], [9.931, 5.282, 10.065], [9.905, 8.036, 10.366], [9.638, 3.695, 7.037], [6.395, 4.851, 5.985], [2.287, 9.492, 3.913], [5.52, 6.115, 2.324], [5.552, 3.315, 3.702], [10.789, 0.846, 6.083], [8.886, 2.269, 4.838], [7.532, 5.165, 3.727], [4.815, 3.759, 0.796], [7.292, 5.709, 8.337], [2.719, 3.475, 2.24], [7.935, 2.117, 9.579], [5.248, 3.117, 9.29], [5.243, 7.131, 5.392], [10.62, 8.678, 1.764], [1.353, 7.206, 9.232], [8.718, 0.789, 2.592], [3.346, 0.707, 1.557], [0.967, 5.32, 7.277], [0.99, 1.978, 8.397], [6.571, 1.98, 6.634], [3.39, 6.311, 11.012], [1.135, 7.698, 5.31], [2.906, 7.79, 7.125], [5.318, 9.836, 1.037], [2.501, 4.48, 9.255], [8.379, 10.629, 5.895], [1.12, 5.002, 0.865], [2.433, 2.329, 10.841], [9.538, 0.05, 8.526], [4.424, 5.508, 7.711], [1.71, 10.054, 9.163], [1.171, 6.791, 2.777], [10.266, 9.347, 4.176], [7.673, 8.885, 2.681], [7.512, 8.598, 8.663], [7.793, 7.852, 6.058]], "Y": [[2.743, 4.578, 6.341], [3.269, 2.025, 8.821], [0.803, 7.301, 0.363], [8.453, 5.668, 6.262], [4.476, 7.779, 1.285], [7.691, 2.872, 3.035], [6.439, 8.963, 4.608], [0.977, 2.048, 1.584], [9.46, 0.804, 10.629], [5.929, 7.257, 7.47], [8.63, 1.688, 7.212], [0.146, 3.954, 8.812], [6.072, 9.863, 9.945]]}}, "structure_relaxed_by_dft": {"cubic_cell_side_angstrom": 11.039, "positions_angstrom": {"Hf": [[1.966, 1.508, 5.155], [3.216, 6.539, 9.007], [5.592, 3.625, 7.379], [3.277, 7.632, 4.753], [10.036, 4.473, 1.007], [8.599, 6.696, 9.504], [3.973, 10.369, 2.95], [8.776, 8.561, 0.917], [2.939, 4.234, 0.181], [6.983, 10.85, 1.942], [4.501, 2.316, 2.309], [3.538, 9.776, 7.793], [1.587, 4.831, 3.207], [10.451, 3.685, 4.96], [0.495, 0.051, 7.969], [0.899, 9.988, 2.25], [0.598, 7.288, 7.318], [6.579, 2.977, 10.843], [10.469, 7.248, 3.563], [5.166, 0.854, 5.566], [5.433, 5.317, 4.211], [2.568, 10.746, 10.904], [0.874, 9.734, 5.356], [8.859, 9.16, 7.247], [7.488, 5.913, 1.855], [9.628, 0.389, 4.355]], "N": [[6.326, 1.712, 1.363], [2.179, 10.92, 6.583], [5.919, 11.038, 3.764], [3.266, 5.591, 4.349], [3.62, 1.146, 4.124], [2.48, 9.104, 1.099], [0.657, 0.595, 3.688], [5.078, 10.02, 6.444], [0.586, 0.106, 0.611], [4.172, 11.024, 9.365], [7.887, 4.131, 1.006], [7.978, 10.284, 0.181], [10.659, 3.671, 2.824], [4.529, 8.443, 3.349], [9.487, 6.419, 1.872], [1.413, 3.487, 4.934], [3.927, 2.681, 6.653], [10.902, 9.232, 7.082], [10.226, 5.711, 4.851]], "O": [[4.617, 8.121, 9.138], [7.327, 7.224, 0.152], [10.518, 2.756, 0.004], [9.623, 7.019, 7.728], [9.942, 5.311, 10.068], [9.898, 8.034, 10.355], [9.624, 3.702, 7.029], [6.373, 4.884, 6.005], [2.3, 9.473, 3.901], [5.514, 6.092, 2.323], [5.555, 3.301, 3.719], [10.755, 0.871, 6.101], [8.877, 2.277, 4.842], [7.531, 5.173, 3.748], [4.804, 3.747, 0.773], [7.283, 5.665, 8.358], [2.72, 3.478, 2.229], [7.929, 2.109, 9.561], [5.229, 3.108, 9.272], [5.206, 7.12, 5.377], [10.622, 8.658, 1.754], [1.341, 7.195, 9.23], [8.722, 0.798, 2.598], [3.352, 0.734, 1.55], [0.929, 5.312, 7.274], [0.971, 1.973, 8.381], [6.568, 1.977, 6.635], [3.359, 6.304, 11.014], [1.14, 7.693, 5.308], [2.872, 7.769, 7.132], [5.317, 9.852, 1.042], [2.489, 4.471, 9.237], [8.376, 10.609, 5.882], [1.113, 5.001, 0.885], [2.417, 2.309, 10.823], [9.503, 11.036, 8.511], [4.414, 5.492, 7.722], [1.719, 10.066, 9.159], [1.203, 6.798, 2.79], [10.295, 9.371, 4.137], [7.681, 8.865, 2.678], [7.497, 8.556, 8.664], [7.776, 7.832, 6.052]], "Y": [[2.721, 4.598, 6.347], [3.248, 2.029, 8.797], [0.804, 7.282, 0.362], [8.458, 5.66, 6.243], [4.509, 7.766, 1.26], [7.695, 2.886, 3.042], [6.439, 8.938, 4.595], [0.961, 2.043, 1.612], [9.459, 0.8, 10.621], [5.929, 7.2, 7.45], [8.632, 1.68, 7.2], [0.124, 3.945, 8.817], [6.077, 9.858, 9.941]]}}, "run_times": ["melt and quench on the learned potential PET-MAD-S 1.6 (with VASP's single points, to correct its pressure), 6 runs (96 to 101 atoms): 9,879 to 17,465 s each on 4 vCPUs (AMD EPYC).", "r²SCAN+rVV10 relaxation in VASP, 6 runs (96 to 101 atoms): 366 to 761 s each on 16 vCPUs (AMD EPYC, Intel Xeon).", "r²SCAN response to a field in VASP, 4 runs (101 atoms): 1,741 to 2,472 s each on 16 vCPUs (AMD EPYC, Intel Xeon).", "r²SCAN+rVV10 force constants in VASP, 4 runs (101 atoms): 807 to 977 s each on 16 vCPUs (AMD EPYC).", "r²SCAN+rVV10 elastic constants in VASP, 6 runs (96 to 101 atoms): 888 to 1,412 s each on 16 vCPUs (AMD EPYC, Intel Xeon).", "HSE06 levels in VASP, 4 runs (101 atoms): 336 to 464 s each on 16 vCPUs (AMD EPYC, Intel Xeon).", "r²SCAN optical spectrum in VASP, 4 runs (101 atoms): 485 to 883 s each on 16 vCPUs (AMD EPYC, Intel Xeon)."]}